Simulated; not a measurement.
{"series": "Capture at the levels of S_O–Li_i in α-quartz SiO₂", "what_changes": "the charge", "about": "These values are gathered from the members' own records, and the series may have further members that aren't given here. A pair of members is compared in the methods that have both. The methods disagree on it if two put it in opposite orders, each by more than any stated margin, and it's otherwise too close to tell if one is within that margin. Signs are counted likewise. A percentage is null where the mean size is within the margin. Agreement between methods doesn't show that they're right.", "quantities": [{"quantity": "the level above the valence band, in eV", "methods_and_checks": ["DFT, in supercells of 120 to 224 sites, with the screened hybrid HSE06, r²SCAN with 1/ε∞ of exact exchange (DD-r²SCAN), the middle-range hybrid HISS and plain r²SCAN. Each has its own band edges and its own curves, along the line between the two charges' minima. A small v is a vacancy. HSE06's levels passed their lab check, missing 55 measured ones, mostly in Si, Ge and GaN, by 0.13 eV on average (10% of the gap), while HISS's and r²SCAN's failed it. HSE06's differences within a host missed by 0.14 eV, nearly their own mean size, its only three in oxides were about 0.4 eV too shallow, and no gate oxide or silicon nitride was checked."], "members": [{"member": "(+1/0)", "note": "0 is never the stable charge. Its own record has further notes."}, {"member": "(0/-1)", "note": "0 is never the stable charge. Its own record has further notes.", "HSE06": 5.43, "DD-r²SCAN": 7.42, "HISS": 6.31, "r²SCAN": 4.66}]}, {"quantity": "the mean of the two charges' relaxation energies, in eV", "methods_and_checks": ["DFT, in supercells of 120 to 224 sites, with the screened hybrid HSE06, r²SCAN with 1/ε∞ of exact exchange (DD-r²SCAN), the middle-range hybrid HISS and plain r²SCAN. Each has its own band edges and its own curves, along the line between the two charges' minima. A small v is a vacancy. These missed their lab check: 20 in HSE06, mostly in GaN, were too large by 0.17 eV on average (53% of their mean), as an offset and not a factor, though changes within a host were good to 28%."], "members": [{"member": "(+1/0)", "note": "0 is never the stable charge. Its own record has further notes. HSE06's, DD-r²SCAN's, HISS's and r²SCAN's rest on an extended curve."}, {"member": "(0/-1)", "note": "0 is never the stable charge. Its own record has further notes.", "HSE06": 2.0, "DD-r²SCAN": 2.11, "HISS": 2.21, "r²SCAN": 1.9}]}, {"quantity": "the classical barrier to capturing an electron, in eV, where the level is in the gap and the curves give one under 2.5", "methods_and_checks": ["DFT, in supercells of 120 to 224 sites, with the screened hybrid HSE06, r²SCAN with 1/ε∞ of exact exchange (DD-r²SCAN), the middle-range hybrid HISS and plain r²SCAN. Each has its own band edges and its own curves, along the line between the two charges' minima. A small v is a vacancy. These missed their lab check: half of 16 in HSE06 were 0.12 to 2.3 eV where the measured activation energy is under 0.09, so a high one doesn't show that the real capture is slow."], "members": [{"member": "(+1/0)", "note": "0 is never the stable charge. Its own record has further notes. HSE06's, DD-r²SCAN's, HISS's and r²SCAN's rest on an extended curve."}, {"member": "(0/-1)", "note": "0 is never the stable charge. Its own record has further notes.", "HSE06": 0.06, "r²SCAN": 0.01}]}]}